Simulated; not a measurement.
{"formula": "La2Pt5Zn5", "space_group": "Pmmm", "property": "Bader charges", "method": {"name": "r²SCAN, with Bader's analysis of the density", "program": "our DFT code", "known_error": "In our tests on over 100 crystals, our DFT code's and VASP's mean charges of an element differed by 0.01 e in the median, and by about 0.3 e at most, in perchlorates, where our DFT code's match a calculation with all the electrons."}, "notes": ["Sites are numbered by element in the order of the structure's list, and are given only where an element's atoms differ by 0.05 e or more.", "A Bader charge is not an oxidation state: in a salt it's usually smaller, and in an alloy it also counts how the atoms share the space.", "Our own script averages the atoms' charges, and gives any maximum of the density on a bond between two like atoms of a non-metal or metalloid to those atoms.", "Electrons between the atoms, as in an electride, count as an atom's unless the density has a maximum there.", "The values leave out spin–orbit coupling."], "structure": {"cell": {"a": 4.275, "b": 5.36, "c": 9.511}, "sites": [["La", "1a", 0, 0, 0], ["La", "1g", 0, 0.5, 0.5], ["Pt", "1d", 0.5, 0, 0.5], ["Pt", "2q", 0, 0, 0.3183], ["Pt", "2r", 0, 0.5, 0.168], ["Zn", "1f", 0.5, 0.5, 0], ["Zn", "4v", 0.5, 0.2479, 0.2507]], "relaxed_in": "r²SCAN", "starting_structure": "a calculated one from the Alexandria database"}, "values": {"mean_charges_e": {"La": 1.61, "Pt": -0.92, "Zn": 0.28}, "charges_of_unlike_sites_e": {"La1": 1.54, "La2": 1.67, "Pt1": -0.8, "Pt2": -0.84, "Pt3": -1.06, "Zn1": 0.19, "Zn2": 0.3}, "mean_basin_volumes_Å3": {"La": 21.4, "Pt": 21.1, "Zn": 13.9}}, "ground_state": {"method": "r²SCAN", "program": "our DFT code", "energy_above_hull_meV_per_atom": 49, "magnetic_order": "none"}, "run_times": {"this_property": ["Our DFT code, r²SCAN single point with Bader charges (12 atoms, 432 k-points): 20 s on 16 vCPUs (AMD EPYC)."]}}